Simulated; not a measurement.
{"formula": "C8H8N2S", "space_group": "P-1", "property": "Bader charges", "method": {"name": "r²SCAN+rVV10, with Bader's analysis of the density", "program": "our DFT code", "known_error": "In our tests on over 100 crystals, our DFT code's and VASP's mean charges of an element differed by 0.01 e in the median, and by about 0.3 e at most, in perchlorates, where our DFT code's match a calculation with all the electrons."}, "notes": ["Sites are numbered by element in the order of the structure's list, and are given only where an element's atoms differ by 0.05 e or more.", "A Bader charge is not an oxidation state: in a salt it's usually smaller, and in an alloy it also counts how the atoms share the space.", "Our own script averages the atoms' charges, and gives any maximum of the density on a bond between two like atoms of a non-metal or metalloid to those atoms.", "The remaining notes are on the crystal's structure and ground state.", "In a crystal of molecules, the gap in r²SCAN+rVV10 was typically 35 to 45% narrower than by G₀W₀ in our tests."], "values": {"mean_charges_e": {"C": 0.2, "H": 0.08, "N": -1.28, "S": 0.33}, "charges_of_unlike_sites_e": {"C1": -0.03, "C2": 0.64, "C3": 0.64, "C4": 0.52, "C5": -0.3, "C6": 0.51, "C7": -0.03, "C8": -0.31, "H1": 0.05, "H2": 0.04, "H3": 0.04, "H4": 0.17, "H5": 0.03, "H6": 0.04, "H7": 0.06, "H8": 0.17}, "mean_basin_volumes_Å3": {"C": 9.6, "H": 6.3, "N": 15.8, "S": 25.7}}, "structure": {"cell": {"a": 6.677, "b": 7.496, "c": 7.931, "alpha": 72.67, "beta": 80.84, "gamma": 90.18}, "sites": [["C", "2i", 0.0265, 0.3527, 0.2244], ["C", "2i", 0.0439, 0.6981, 0.5783], ["C", "2i", 0.0832, 0.1935, 0.5435], ["C", "2i", 0.1578, 0.8052, 0.2198], ["C", "2i", 0.2454, 0.8435, 0.0415], ["C", "2i", 0.2829, 0.6958, 0.3403], ["C", "2i", 0.2867, 0.1403, 0.4714], ["C", "2i", 0.4631, 0.6527, 0.251], ["H", "2i", 0.0438, 0.2268, 0.1816], ["H", "2i", 0.0837, 0.5614, 0.8456], ["H", "2i", 0.1748, 0.4287, 0.1854], ["H", "2i", 0.1884, 0.9279, 0.9242], ["H", "2i", 0.2779, 0.0718, 0.3687], ["H", "2i", 0.3516, 0.047, 0.5804], ["H", "2i", 0.3903, 0.2642, 0.4087], ["H", "2i", 0.416, 0.4285, 0.6931], ["N", "2i", 0.0262, 0.1403, 0.7178], ["N", "2i", 0.2219, 0.6443, 0.5212], ["S", "2i", 0.4729, 0.7447, 0.0264]], "relaxed_in": "r²SCAN+rVV10", "starting_structure": "a measured one from the Crystallography Open Database"}, "ground_state": {"method": "r²SCAN+rVV10", "program": "our DFT code", "energy_above_hull_meV_per_atom": 224, "magnetic_order": "none"}, "notes_on_the_results": {"notes": ["The remaining notes are on the crystal's structure and ground state.", "Its volume ends 8% smaller than in the measured structure from which it began. The calculation leaves out thermal and zero-point expansion."]}, "run_times": {"this_property": ["Our DFT code, r²SCAN+rVV10 single point with Bader charges (38 atoms, 96 k-points): 34 s on 16 vCPUs (Intel Xeon)."]}}